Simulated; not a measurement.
{"formula": "C11H13BrN2O2S2", "space_group": "P-1", "property": "orbital make-up of the electronic states", "method": {"name": "r²SCAN+rVV10, with Löwdin's projections of the states", "program": "our DFT code", "known_error": "In our tests on 61 crystals, our DFT code and VASP agreed within 0.05 eV on a centre and 1 point on a share nine times in ten, but another choice of orbitals often changes a share by 10 to 60% of itself, and typically moves a centre by 0.1 eV, or by 0.3 for an early metal's d and 0.7 for a metal's p."}, "notes": ["Our DFT code projects the states on free atoms' orbitals, made orthogonal by Löwdin's method, and our own script averages over energy, so counts and shares are approximate.", "A shell's centre is the mean energy of the middle 80% of its filled states, over all its element's atoms, and its marks are the means around their 10% and 90% points. Its count includes its share of the bonds, so a formally empty shell has one too.", "Energies are from the valence-band top, and states are counted down to −12 eV. A shell may have gaps between its marks, so its centre is a mean and needn't be a level. Weight in a distant band can pull a mark far out, and the centre too.", "The shares of the highest filled and the lowest empty state are means over any states that are degenerate with them. Those within 0.3 eV can differ, since a flatter band nearby can outweigh that state.", "The rest of the states lies in shells that aren't named, such as most elements' outer s, or in no orbital, as between the atoms.", "These states are calculated without spin–orbit coupling, which would split Br 4p.", "The remaining notes are on the crystal's structure and ground state.", "In a crystal of molecules, the gap in r²SCAN+rVV10 was typically 35 to 45% narrower than by G₀W₀ in our tests."], "caution": "Some of these results are doubtful; see the notes after them.", "values": {"filled_shells": {"C 2p": {"electrons_per_atom": 2.7, "centre_eV": -5.68, "lower_mark_eV": -9.5, "upper_mark_eV": -2.0}, "H 1s": {"electrons_per_atom": 0.6, "centre_eV": -5.95, "lower_mark_eV": -9.8, "upper_mark_eV": -3.0}, "O 2p": {"electrons_per_atom": 4.1, "centre_eV": -5.05, "lower_mark_eV": -8.5, "upper_mark_eV": -1.6}, "N 2p": {"electrons_per_atom": 3.3, "centre_eV": -5.63, "lower_mark_eV": -10.4, "upper_mark_eV": -1.0}, "S 3p": {"electrons_per_atom": 4.0, "centre_eV": -2.34, "lower_mark_eV": -6.2, "upper_mark_eV": -0.4}, "Br 4p": {"electrons_per_atom": 5.0, "centre_eV": -3.05, "lower_mark_eV": -6.1, "upper_mark_eV": -1.6}}, "shares_within_0.3_eV_of_the_valence_band_top_percent": {"C 2p": 40, "N 2p": 19, "S 3p": 17, "O 2p": 16, "Br 4p": 5, "H 1s": 2, "the rest": 1}, "shares_within_0.3_eV_of_the_conduction_band_bottom_percent": {"C 2p": 62, "N 2p": 14, "S 3p": 14, "O 2p": 3, "H 1s": 1, "Br 4p": 1, "the rest": 5}, "shares_of_the_highest_filled_state_percent": {"C 2p": 39, "N 2p": 19, "S 3p": 17, "O 2p": 14, "Br 4p": 8, "H 1s": 2, "the rest": 2}, "shares_of_the_lowest_empty_state_percent": {"C 2p": 61, "S 3p": 17, "N 2p": 13, "O 2p": 2, "H 1s": 1, "the rest": 6}}, "structure": {"cell": {"a": 5.189, "b": 11.38, "c": 12.393, "alpha": 103.88, "beta": 101.03, "gamma": 103.59}, "sites": [["C", "2i", 0.0045, 0.261, 0.0698], ["C", "2i", 0.0318, 0.7235, 0.5313], ["C", "2i", 0.1351, 0.0784, 0.3633], ["C", "2i", 0.2193, 0.3399, 0.8995], ["C", "2i", 0.239, 0.229, 0.9239], ["C", "2i", 0.3309, 0.3743, 0.8142], ["C", "2i", 0.3703, 0.1511, 0.8607], ["C", "2i", 0.4119, 0.6598, 0.3338], ["C", "2i", 0.465, 0.0284, 0.1596], ["C", "2i", 0.4632, 0.3003, 0.751], ["C", "2i", 0.4789, 0.1872, 0.7763], ["H", "2i", 0.0575, 0.7892, 0.8707], ["H", "2i", 0.0603, 0.0963, 0.2824], ["H", "2i", 0.1086, -0.0224, 0.3497], ["H", "2i", 0.1422, 0.3554, 0.1184], ["H", "2i", 0.1194, 0.4, 0.9466], ["H", "2i", 0.1756, 0.7316, 0.9873], ["H", "2i", 0.1578, 0.5749, 0.4555], ["H", "2i", 0.2532, 0.9712, 0.1444], ["H", "2i", 0.3502, 0.1321, 0.4021], ["H", "2i", 0.4163, 0.5674, 0.3431], ["H", "2i", 0.4187, 0.8701, 0.2725], ["H", "2i", 0.4397, 0.9297, 0.7479], ["H", "2i", 0.4643, 0.1013, 0.117], ["O", "2i", 0.1438, 0.1876, 1.0056], ["O", "2i", 0.3811, 0.0466, 0.8927], ["N", "2i", 0.1675, 0.6682, 0.4626], ["N", "2i", 0.2927, 0.7271, 0.395], ["S", "2i", 0.067, 0.882, 0.5388], ["S", "2i", 0.151, 0.3565, 0.398], ["Br", "2i", 0.2868, 0.5263, 0.7847]], "relaxed_in": "r²SCAN+rVV10", "starting_structure": "a measured one from the Crystallography Open Database"}, "ground_state": {"method": "r²SCAN+rVV10", "program": "our DFT code", "energy_above_hull_meV_per_atom": 305, "magnetic_order": "none"}, "notes_on_the_results": {"notes": ["What a shell has below the lowest energy that is counted, as in the 2s bands of N, O and F, is left out, so its count can be short. That limit may run through a band here, so the marks and centres of N 2p may depend on it.", "The remaining notes are on the crystal's structure and ground state.", "Its volume ends 6% smaller than in the measured structure from which it began. The calculation leaves out thermal and zero-point expansion."]}, "run_times": {"this_property": ["Our DFT code, r²SCAN+rVV10 single point with density of states (62 atoms, 45 k-points, 330-point k-mesh for the density of states): 2.3 min on 16 vCPUs (AMD EPYC)."]}}